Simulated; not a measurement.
{"formula": "ScMgCuAg", "space_group": "F-43m", "property": "optical response and colour of a metal", "method": {"name": "r²SCAN", "program": "dft", "known_error": "In our tests on 21 metals, its reflectance near 633 nm missed the measured one by 4 percentage points in the median, but by 19 to 28 in copper, TiN and AuAl₂, and in an earlier test by 38 in VN."}, "notes": ["The spectrum is that of independent particles, without local fields or spin–orbit coupling. The free electrons' damping isn't calculated, but taken as 0.1 eV. The transitions between bands are smeared by 0.1 eV, and their lifetimes, which would smooth peaks and dips, are left out.", "A reflectance is a flat surface's at normal incidence, and the colour is that of its mirror reflection in daylight. They and ε are means over polarisations. The film is free-standing and has that mean ε, and the sunlight is AM1.5G. The sphere is far smaller than the wavelength, and a value for a range is a mean over photon energy. The dip is the lowest clear local minimum from 390 to 750 nm, and its place is only rough.", "r²SCAN puts the filled d bands of Cu and Ag too high, so any transitions from them begin too low, in a true metal by some tenths of an eV.", "The lowest plasmon is taken as the first energy at which ε₁ rises through zero with an ε₂ under 2, or under 5 if that zero is sharp. The strongest peak of energy loss can lie far higher. Over 8 eV ε₁ often grazes zero, so the plasmon can be many eV wide, and another zero could have counted. Its energy hasn't been tested against measurement."], "structure": {"cell": {"a": 6.543}, "sites": [["Sc", "4a", 0, 0, 0], ["Mg", "4b", 0.5, 0.5, 0.5], ["Cu", "4c", 0.25, 0.25, 0.25], ["Ag", "4d", 0.75, 0.75, 0.75]], "relaxed_in": "r²SCAN", "starting_structure": "a calculated one from the Open Quantum Materials Database"}, "values": {"unscreened_plasma_energy_of_free_electrons_eV": 5.67, "lowest_plasmon_eV": 11.52, "interband_onset_eV": null, "reflectance_percent": {"450 nm": 40, "550 nm": 49, "633 nm": 55, "650 nm": 59}, "permittivity_at_633_nm": {"ε1": -4.5, "ε2": 6.9}, "dip_in_reflectance": {"wavelength_nm": 580, "reflectance_percent": 46}, "interband_ε2": {"0.5 eV": 103, "0.75 eV": 41, "1 eV": 18, "1.25 eV": 10, "1.5 eV": 7.2, "2 eV": 6.7, "3 eV": 8.0, "5 eV": 8.8}, "plasmonic_quality_−ε1/ε2_at_633_nm": 0.66, "colour_CIELAB": {"L*": 75, "a*": 0, "b*": 7, "C*": 7}, "sunlight_absorbed_by_an_opaque_piece_percent": 32, "daylight_through_a_10_nm_film_percent": 44, "absorption_of_a_small_sphere_in_water_um2_per_um3": {"400 to 700 nm": 31, "700 to 1350 nm": 4.8}, "mean_interband_ε2_from_800_to_2500_nm": 29}, "ground_state": {"method": "r²SCAN", "program": "dft", "energy_above_hull_meV_per_atom": 32, "magnetic_order": "none"}, "notes_on_the_results": {"notes": ["The mean ε₁ first rises through zero at 4.06 eV, but with an ε₂ of 6.1 that is too damped to count as a plasmon. The lowest zero that is sharp, or has little loss, is the plasmon at 11.52 eV.", "Up to 8 eV, the mean ε₂ of the transitions between bands has local peaks of 9.4 at 2.2 eV, 9.4 at 5.1 eV and 3.5 at 7.3 eV. It is already over 1 at 0.3 eV, the lowest energy that is looked at, so no onset is given. A clear window, in which it stays under 1 just above the plasmon, is looked for only where the plasmon lies under 5 eV.", "Between 0.5 and 5 eV, a small sphere of it in water absorbs with its most prominent peak at 4.04 eV, where its cross-section for each volume is 53 μm² per μm³ and ε is −0.07 + 6.2i. The sphere's plasmon needs ε₁ near −3.5 and a small ε₂."]}, "run_times": {"this_property": ["r²SCAN single point with independent-particle optics (4 atoms, 1,024 k-points, 58 bands, k·p interpolation between the k-points): 26 s on 4 vCPUs (AMD EPYC)."]}}